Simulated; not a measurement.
{"formula": "V2Cu3Sb4", "space_group": "P6_3/mmc", "property": "plasma frequency and Fermi velocity", "method": {"name": "r²SCAN", "program": "The DFT code and BoltzTraP2 26.3.1", "known_error": "In our tests on 28 metals, its plasma frequencies missed the measured ones by 13% in the median and were mostly too high, most of all in the magnets Fe and FeSn, at 1.7 and 2.6 times the measured."}, "notes": ["BoltzTraP2 interpolated the bands from 224 irreducible k-points. The sums over the Fermi surface are at 300 K, without spin–orbit coupling. The plasma frequency is Drude's, unscreened. All electrons are taken to have one mean free path λ, which isn't calculated. Correlations that make electrons heavier are left out.", "These are the figures of the magnetic order that is given, and can change much with that order.", "The remaining notes are on the crystal's structure and ground state.", "r²SCAN can give a metal moments that are too large, or that the real one lacks, and can choose the wrong order."], "values": {"plasma_frequency_eV": 2.39, "rms_fermi_velocity_1e5_m_per_s": 3.85, "resistivity_times_mean_free_path_1e-16_ohm_m2": 38.2, "lowest_plasma_frequency_eV": 2.36, "highest_plasma_frequency_eV": 2.45, "resistivity_times_mean_free_path_along_best_axis_1e-16_ohm_m2": 32.1, "resistivity_times_mean_free_path_along_worst_axis_1e-16_ohm_m2": 42.3}, "structure": {"cell": {"a": 8.548, "c": 5.295}, "sites": [["V", "2a", 0, 0, 0], ["V", "2c", "1/3", "2/3", 0.25], ["Cu", "6g", 0.5, 0, 0], ["Sb", "2d", "1/3", "2/3", 0.75], ["Sb", "6h", 0.1568, 0.3136, 0.25]], "relaxed_in": "r²SCAN", "starting_structure": "a calculated one from the Materials Project"}, "ground_state": {"method": "r²SCAN", "program": "dft", "energy_above_hull_meV_per_atom": 37, "magnetic_order": "antiferromagnetic"}, "notes_on_the_results": {"notes": ["The plasma frequency is 2.36 eV in the ab plane and 2.45 along c, with a root mean square of 2.39.", "The resistivity times λ is 42.3 × 10⁻¹⁶ Ω m² in the ab plane and 32.1 along c, with a harmonic mean of 38.2."]}, "run_times": {"this_property": ["r²SCAN single point with band energies, 5 runs (18 atoms, 360 k-points, spin-polarised): from 76 s (bands at 47 k-points) to 3.2 min (bands at 320 k-points) on 16 vCPUs, summing to 12 min.", "BoltzTraP2, band interpolation and Boltzmann transport, 3 runs (18 atoms, 14 bands): from 4 s (47 irreducible k-points) to 5 s (224 irreducible k-points) on 4 vCPUs (AMD EPYC), summing to 14 s.", "Together these used 3.2 vCPU-hours."]}}